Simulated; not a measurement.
{"material": "amorphous AlScO₃ on In₂AsP", "family": "amorphous insulators on silicon, germanium and other cubic channels", "design": {"channel": "In2AsP", "host": "Al", "guest": "Sc", "share": 0.5, "nitrogen": 0}, "what": "one periodic stack of amorphous AlScO₃ and In₂AsP(001), with two interfaces", "formula": "Al33In48Sc33As20O111P20", "method": "A stack is periodic, with two abrupt interfaces on In₂AsP(001), and has no native oxide, interlayer, hydrogen or fixed charge. Both of the channel's faces end in In. The insulator has just enough extra anions to take the electrons of the faces' cut bonds. The channel is an unstrained, ordered cell of eight atoms, and not a random alloy. The insulator was melted and quenched between the faces by the learned potential PET-MAD, with every mass set to 25 u, under restraints that keep the channel whole, its back bonds free of anions, the anions apart and the film unpolarised. Then r²SCAN relaxed it for up to about eight steps at one k-point, with the channel's inner planes held, and lined up the two sides by the potentials at their atoms. The insulator's edges are medians over 6 cells of the glass alone, which PET-MAD quenched and r²SCAN relaxed. They are from PBE0 with 1/ε∞ of exact exchange, in one snapshot of PET-MAD's zero-point and 300 K vibrations. The channel's edges are HSE06's at r²SCAN's lattice, with the valence edge raised as spin–orbit coupling raises r²SCAN's. The code is our DFT code, but for the channel's lattice and spin–orbit shift and the glass's ε∞, which are VASP's.", "check_against_measurements": {"summary": "This method failed its check, against internal photoemission from one group on 12 channels and photoemission from seven groups on silicon. Between channels, a change in the insulator's conduction edge over the channel's valence edge was 0.68 eV off (root mean square), where 0.5 was allowed and predicting no change gives 0.70. A change of insulator was 0.69 eV off for electrons, against 0.64, and 0.87 for holes, against 0.92. Without silica, both were about twice as far off as predicting no change. Against internal photoemission, the conduction edges of insulators other than silica lay 0.5 eV too low on silicon, on average, and 0.5 eV too high on germanium. Barriers for holes were 0.7 eV too high on average, and Al₂O₃'s and HfO₂'s on silicon 0.9 to 2.3 eV too high. Nine of the alloy channels weren't compared, SiGe among them. The channel's gap, which the barrier for electrons subtracts, is unchecked, as are the density, the permittivity and the bonds.", "properties": {}}, "caveats": ["The potential feels no long-range field, and it sets where the ions near the interface end up, and so the interface's dipole. Melting eight pairs again in r²SCAN moved their mean barriers by up to 0.7 eV, and the standard errors leave that out.", "A stack has a gap if r²SCAN gives it over 0.3 eV at its one k-point. The others are averaged in, and the mean is unsound if they are the majority.", "By our own rule, a cell is partly crystallised if its cations' strongest Bragg peak is over half a perfect crystal's. Glassy ones have 0.15 to 0.4 of it, and some lie between.", "The hybrid's gaps of these glasses can miss those of real films by about 2 eV either way. Silica's is 9.9 eV against a measured 8.9 (Afanas'ev and Stesmans, 2000)."], "this_stack": {"electron_barrier_ev": 3.827, "hole_barrier_ev": 1.959, "r2scan_gap_at_one_k_point_ev": 1.486}, "mean_of_all_stacks": {"electron_barrier_ev": 3.241, "hole_barrier_ev": 2.546, "percent_with_a_gap": 100.0}, "partly_crystallised": false, "strongest_bragg_peak_of_the_cations": 0.211, "mean_atom_of_the_channel_faces": {"bonds_to_insulator_anions": 2.25, "bonds_to_insulator_cations": 0.438, "bonds_along_the_face": 0.0, "share_with_under_four_bonds": 0.0}, "largest_force_left_ev_angstrom": 0.512, "quench_ps": 14.1, "structure_from_learned_potential": {"lattice_angstrom": [[12.012, 0.0, 0.0], [0.0, 12.012, 0.0], [0.0, 0.0, 34.294]], "sites_fractional": [["In", 0.9763, 0.9836, 0.4293], ["In", 0.2609, 0.2654, 0.4429], ["In", 0.0279, 0.5201, 0.4369], ["In", 0.2318, 0.766, 0.4271], ["In", 0.5474, 0.0226, 0.4464], ["In", 0.7591, 0.2448, 0.4417], ["In", 0.5015, 0.4957, 0.4412], ["In", 0.7705, 0.7666, 0.4286], ["P", 0.1349, 0.3776, 0.3965], ["As", 0.3831, 0.1206, 0.4022], ["P", 0.1181, 0.8904, 0.3851], ["As", 0.3835, 0.6349, 0.3973], ["P", 0.6354, 0.3805, 0.3986], ["As", 0.8714, 0.1337, 0.3902], ["P", 0.632, 0.8912, 0.393], ["As", 0.8849, 0.6213, 0.3911], ["In", 0.0117, 0.2581, 0.3504], ["In", 0.2581, 0.0129, 0.3495], ["In", 0.0044, 0.7493, 0.347], ["In", 0.2528, 0.5053, 0.3512], ["In", 0.5074, 0.2511, 0.354], ["In", 0.7473, 0.0052, 0.3471], ["In", 0.5109, 0.7585, 0.351], ["In", 0.7461, 0.5007, 0.3502], ["P", 0.125, 0.125, 0.3065], ["As", 0.375, 0.375, 0.3065], ["P", 0.125, 0.625, 0.3065], ["As", 0.375, 0.875, 0.3065], ["P", 0.625, 0.125, 0.3065], ["As", 0.875, 0.375, 0.3065], ["P", 0.625, 0.625, 0.3065], ["As", 0.875, 0.875, 0.3065], ["In", 0.004, 0.0, 0.2627], ["In", 0.246, 0.25, 0.2627], ["In", 0.004, 0.5, 0.2627], ["In", 0.246, 0.75, 0.2627], ["In", 0.504, 0.0, 0.2627], ["In", 0.746, 0.25, 0.2627], ["In", 0.504, 0.5, 0.2627], ["In", 0.746, 0.75, 0.2627], ["P", 0.125, 0.375, 0.2189], ["As", 0.375, 0.125, 0.2189], ["P", 0.125, 0.875, 0.2189], ["As", 0.375, 0.625, 0.2189], ["P", 0.625, 0.375, 0.2189], ["As", 0.875, 0.125, 0.2189], ["P", 0.625, 0.875, 0.2189], ["As", 0.875, 0.625, 0.2189], ["In", 0.004, 0.25, 0.1751], ["In", 0.246, 0.0, 0.1751], ["In", 0.004, 0.75, 0.1751], ["In", 0.246, 0.5, 0.1751], ["In", 0.504, 0.25, 0.1751], ["In", 0.746, 0.0, 0.1751], ["In", 0.504, 0.75, 0.1751], ["In", 0.746, 0.5, 0.1751], ["P", 0.125, 0.125, 0.1313], ["As", 0.375, 0.375, 0.1313], ["P", 0.125, 0.625, 0.1313], ["As", 0.375, 0.875, 0.1313], ["P", 0.625, 0.125, 0.1313], ["As", 0.875, 0.375, 0.1313], ["P", 0.625, 0.625, 0.1313], ["As", 0.875, 0.875, 0.1313], ["In", 0.9965, 0.0073, 0.0886], ["In", 0.2444, 0.2587, 0.0859], ["In", 0.0008, 0.5035, 0.0847], ["In", 0.2523, 0.7438, 0.0901], ["In", 0.504, 0.0036, 0.0877], ["In", 0.7443, 0.2557, 0.086], ["In", 0.5108, 0.4948, 0.0867], ["In", 0.7488, 0.7521, 0.0848], ["P", 0.1253, 0.3825, 0.039], ["As", 0.3996, 0.15, 0.0422], ["P", 0.1314, 0.8789, 0.0525], ["As", 0.3839, 0.6257, 0.0457], ["P", 0.6411, 0.392, 0.038], ["As", 0.8731, 0.1317, 0.0421], ["P", 0.6203, 0.8808, 0.041], ["As", 0.8827, 0.6362, 0.037], ["In", 0.0089, 0.2505, 0.9964], ["In", 0.2493, 0.0195, 0.0179], ["In", 0.0366, 0.757, 0.0018], ["In", 0.2506, 0.5188, 0.9986], ["In", 0.546, 0.254, 0.9928], ["In", 0.7345, 0.0119, 0.9995], ["In", 0.5103, 0.7414, 0.9987], ["In", 0.7581, 0.5202, 0.9854], ["O", 0.1075, 0.0921, 0.9906], ["Sc", 0.644, 0.4543, 0.8765], ["Al", 0.5294, 0.6496, 0.7317], ["O", 0.6923, 0.3455, 0.5362], ["Al", 0.7153, 0.4469, 0.7142], ["O", 0.8279, 0.9906, 0.948], ["O", 0.2187, 0.1096, 0.8353], ["Al", 0.4378, 0.2073, 0.5789], ["Sc", 0.8609, 0.436, 0.6518], ["O", 0.3051, 0.7424, 0.6523], ["O", 0.9279, 0.9992, 0.5331], ["Sc", 0.307, 0.9947, 0.5837], ["Sc", 0.1608, 0.8434, 0.6576], ["Sc", 0.5888, 0.9658, 0.554], ["O", 0.2285, 0.1987, 0.4972], ["O", 0.6544, 0.9448, 0.61], ["O", 0.9125, 0.2703, 0.6633], ["O", 0.0467, 0.4666, 0.5602], ["O", 0.5183, 0.8472, 0.8393], ["Al", 0.6583, 0.8264, 0.8512], ["Sc", 0.8754, 0.6225, 0.8762], ["O", 0.6723, 0.5833, 0.7279], ["Sc", 0.6668, 0.3444, 0.6003], ["O", 0.6116, 0.498, 0.5899], ["O", 0.7899, 0.177, 0.733], ["O", 0.7206, 0.5748, 0.6534], ["Al", 0.7873, 0.2187, 0.6836], ["Al", 0.2627, 0.7729, 0.9502], ["Sc", 0.1927, 0.8375, 0.7653], ["O", 0.6477, 0.1108, 0.5457], ["Sc", 0.1822, 0.7006, 0.852], ["O", 0.8847, 0.4086, 0.9735], ["O", 0.6312, 0.2952, 0.8521], ["O", 0.0411, 0.0828, 0.4734], ["O", 0.131, 0.56, 0.7317], ["Al", 0.2652, 0.9702, 0.8332], ["O", 0.7089, 0.3491, 0.6716], ["Sc", 0.8128, 0.1544, 0.9281], ["O", 0.9781, 0.547, 0.6347], ["Sc", 0.9818, 0.8545, 0.8221], ["O", 0.1599, 0.0622, 0.9116], ["O", 0.2384, 0.8811, 0.7098], ["O", 0.4256, 0.876, 0.5643], ["Sc", 0.4941, 0.4221, 0.7786], ["O", 0.751, 0.7135, 0.8414], ["O", 0.3959, 0.728, 0.7376], ["Sc", 0.9759, 0.5877, 0.5305], ["O", 0.0206, 0.8753, 0.9537], ["O", 0.7374, 0.5555, 0.9186], ["Al", 0.5832, 0.5882, 0.6309], ["Al", 0.9508, 0.1319, 0.5124], ["O", 0.5635, 0.6956, 0.5347], ["O", 0.9045, 0.1565, 0.8659], ["O", 0.8177, 0.5373, 0.5402], ["O", 0.1967, 0.8612, 0.4787], ["Sc", 0.9695, 0.2229, 0.6121], ["O", 0.2923, 0.1912, 0.5777], ["O", 0.813, 0.9119, 0.7328], ["Sc", 0.3891, 0.8294, 0.6927], ["Al", 0.2482, 0.5641, 0.5587], ["Sc", 0.0365, 0.9367, 0.5862], ["O", 0.8765, 0.6901, 0.7075], ["Al", 0.6982, 0.697, 0.9286], ["O", 0.4491, 0.5235, 0.7363], ["Sc", 0.2802, 0.5704, 0.7553], ["O", 0.4197, 0.0787, 0.9364], ["O", 0.9089, 0.0105, 0.8058], ["O", 0.5075, 0.9357, 0.6653], ["O", 0.3785, 0.6865, 0.8483], ["Sc", 0.9669, 0.5649, 0.7369], ["O", 0.2905, 0.4296, 0.5397], ["O", 0.5598, 0.7289, 0.6126], ["O", 0.8488, 0.5474, 0.7781], ["O", 0.9702, 0.2366, 0.9368], ["O", 0.8409, 0.3407, 0.5953], ["O", 0.2435, 0.9258, 0.9601], ["O", 0.92, 0.927, 0.8773], ["Sc", 0.7751, 0.0141, 0.7726], ["O", 0.3755, 0.3809, 0.4615], ["Sc", 0.3724, 0.5181, 0.853], ["Al", 0.093, 0.4413, 0.8598], ["Sc", 0.6974, 0.6058, 0.7995], ["O", 0.7907, 0.32, 0.9022], ["O", 0.4757, 0.2705, 0.5328], ["Al", 0.084, 0.4719, 0.6103], ["Al", 0.4699, 0.7401, 0.5709], ["O", 0.0788, 0.7753, 0.6114], ["O", 0.33, 0.915, 0.7912], ["Sc", 0.8166, 0.9608, 0.6335], ["O", 0.4657, 0.0652, 0.5885], ["Al", 0.6234, 0.7866, 0.5007], ["O", 0.1443, 0.302, 0.8626], ["Al", 0.8974, 0.8781, 0.9245], ["Al", 0.9124, 0.3758, 0.9247], ["O", 0.1083, 0.6685, 0.4542], ["O", 0.8662, 0.8848, 0.4604], ["O", 0.1829, 0.6809, 0.9797], ["Sc", 0.4338, 0.7945, 0.888], ["Al", 0.6075, 0.8319, 0.6471], ["O", 0.8533, 0.2321, 0.4929], ["Al", 0.7744, 0.2461, 0.8567], ["O", 0.1938, 0.967, 0.6228], ["Sc", 0.0819, 0.1583, 0.8691], ["Sc", 0.6505, 0.5409, 0.5355], ["O", 0.5693, 0.5072, 0.8228], ["O", 0.4518, 0.5517, 0.647], ["O", 0.4592, 0.1458, 0.8576], ["O", 0.1594, 0.6462, 0.5307], ["Al", 0.3032, 0.0137, 0.9186], ["O", 0.0049, 0.7058, 0.8517], ["O", 0.0212, 0.448, 0.8159], ["O", 0.6659, 0.1439, 0.9648], ["Al", 0.5511, 0.2005, 0.8228], ["Sc", 0.9377, 0.7351, 0.6362], ["O", 0.5215, 0.484, 0.5013], ["Al", 0.9259, 0.8276, 0.722], ["O", 0.3367, 0.4641, 0.7991], ["O", 0.2144, 0.5397, 0.6101], ["O", 0.657, 0.3696, 0.7533], ["Al", 0.4093, 0.3908, 0.5119], ["O", 0.7301, 0.856, 0.5263], ["Sc", 0.3207, 0.2504, 0.8381], ["Sc", 0.1868, 0.0332, 0.4951], ["Al", 0.7303, 0.6835, 0.6909], ["Al", 0.8706, 0.8753, 0.5144], ["Sc", 0.8729, 0.3683, 0.5353], ["Al", 0.8331, 0.0243, 0.8526], ["O", 0.6638, 0.6892, 0.4658], ["O", 0.8644, 0.4563, 0.709], ["O", 0.3604, 0.3575, 0.8781], ["Sc", 0.5416, 0.1473, 0.9079], ["Sc", 0.1749, 0.29, 0.5557], ["O", 0.7264, 0.9411, 0.8302], ["O", 0.1056, 0.3243, 0.6114], ["O", 0.9776, 0.7677, 0.5173], ["O", 0.2028, 0.5385, 0.8632], ["Al", 0.4219, 0.4006, 0.9225], ["O", 0.9938, 0.8517, 0.6765], ["O", 0.8231, 0.3027, 0.8092], ["O", 0.9625, 0.4725, 0.4884], ["O", 0.6155, 0.178, 0.4684], ["O", 0.8882, 0.8526, 0.5976], ["O", 0.4466, 0.2673, 0.7957], ["O", 0.6611, 0.1471, 0.7942], ["O", 0.1431, 0.8828, 0.8267], ["O", 0.4099, 0.7709, 0.9512], ["O", 0.2389, 0.7575, 0.9017], ["Sc", 0.4274, 0.7725, 0.7986], ["O", 0.8384, 0.7457, 0.9231], ["Al", 0.7341, 0.2566, 0.7706], ["O", 0.2397, 0.6981, 0.7912], ["O", 0.3634, 0.6428, 0.5766], ["O", 0.7541, 0.8082, 0.6589], ["Al", 0.1064, 0.9942, 0.9529], ["O", 0.9535, 0.0572, 0.6161], ["O", 0.7287, 0.1101, 0.655], ["Al", 0.6169, 0.2265, 0.5187], ["O", 0.6152, 0.7881, 0.9012], ["O", 0.3391, 0.4281, 0.9618], ["O", 0.5782, 0.7323, 0.6893], ["O", 0.5756, 0.7078, 0.7779], ["Al", 0.335, 0.6149, 0.6288], ["O", 0.7162, 0.1115, 0.8817], ["O", 0.9835, 0.4718, 0.8954], ["O", 0.0179, 0.8146, 0.7626], ["O", 0.3379, 0.9384, 0.877], ["Sc", 0.5723, 0.0738, 0.6365], ["Al", 0.8804, 0.4412, 0.8118], ["O", 0.5451, 0.9135, 0.4923], ["O", 0.6536, 0.6697, 0.9766], ["O", 0.1714, 0.9882, 0.5474], ["O", 0.4961, 0.51, 0.8992], ["O", 0.7882, 0.5002, 0.8466], ["O", 0.5395, 0.2478, 0.6136], ["Al", 0.1158, 0.7505, 0.4989], ["O", 0.5225, 0.2982, 0.9351], ["O", 0.0089, 0.2269, 0.5471]]}, "structure_after_r2scan": {"lattice_angstrom": [[12.012, 0.0, 0.0], [0.0, 12.012, 0.0], [0.0, 0.0, 34.294]], "sites_fractional": [["In", 0.9703, 0.9733, 0.4256], ["In", 0.2543, 0.247, 0.445], ["In", 0.019, 0.5047, 0.435], ["In", 0.228, 0.752, 0.4268], ["In", 0.538, 0.9976, 0.4505], ["In", 0.7454, 0.2283, 0.446], ["In", 0.5023, 0.4962, 0.4481], ["In", 0.747, 0.7443, 0.4367], ["P", 0.132, 0.3645, 0.3965], ["As", 0.3811, 0.1071, 0.4037], ["P", 0.118, 0.8809, 0.3849], ["As", 0.3791, 0.6211, 0.3983], ["P", 0.6286, 0.3723, 0.4027], ["As", 0.8632, 0.1304, 0.3915], ["P", 0.6269, 0.8783, 0.3954], ["As", 0.8721, 0.6163, 0.3938], ["In", 0.0055, 0.2517, 0.3506], ["In", 0.2547, 0.0083, 0.35], ["In", 0.9953, 0.7411, 0.3485], ["In", 0.2475, 0.4989, 0.3521], ["In", 0.5032, 0.2462, 0.3563], ["In", 0.7408, 0.998, 0.3489], ["In", 0.5031, 0.7498, 0.3523], ["In", 0.7396, 0.493, 0.3521], ["P", 0.125, 0.125, 0.3065], ["As", 0.375, 0.375, 0.3065], ["P", 0.125, 0.625, 0.3065], ["As", 0.375, 0.875, 0.3065], ["P", 0.625, 0.125, 0.3065], ["As", 0.875, 0.375, 0.3065], ["P", 0.625, 0.625, 0.3065], ["As", 0.875, 0.875, 0.3065], ["In", 0.004, 0.0, 0.2627], ["In", 0.246, 0.25, 0.2627], ["In", 0.004, 0.5, 0.2627], ["In", 0.246, 0.75, 0.2627], ["In", 0.504, 0.0, 0.2627], ["In", 0.746, 0.25, 0.2627], ["In", 0.504, 0.5, 0.2627], ["In", 0.746, 0.75, 0.2627], ["P", 0.125, 0.375, 0.2189], ["As", 0.375, 0.125, 0.2189], ["P", 0.125, 0.875, 0.2189], ["As", 0.375, 0.625, 0.2189], ["P", 0.625, 0.375, 0.2189], ["As", 0.875, 0.125, 0.2189], ["P", 0.625, 0.875, 0.2189], ["As", 0.875, 0.625, 0.2189], ["In", 0.004, 0.25, 0.1751], ["In", 0.246, 0.0, 0.1751], ["In", 0.004, 0.75, 0.1751], ["In", 0.246, 0.5, 0.1751], ["In", 0.504, 0.25, 0.1751], ["In", 0.746, 0.0, 0.1751], ["In", 0.504, 0.75, 0.1751], ["In", 0.746, 0.5, 0.1751], ["P", 0.125, 0.125, 0.1313], ["As", 0.375, 0.375, 0.1313], ["P", 0.125, 0.625, 0.1313], ["As", 0.375, 0.875, 0.1313], ["P", 0.625, 0.125, 0.1313], ["As", 0.875, 0.375, 0.1313], ["P", 0.625, 0.625, 0.1313], ["As", 0.875, 0.875, 0.1313], ["In", 0.9976, 0.0064, 0.0884], ["In", 0.242, 0.2578, 0.0856], ["In", 0.9988, 0.5031, 0.0847], ["In", 0.2508, 0.7444, 0.0897], ["In", 0.501, 0.0043, 0.0877], ["In", 0.7438, 0.2544, 0.0856], ["In", 0.5088, 0.4954, 0.0866], ["In", 0.7466, 0.7502, 0.085], ["P", 0.1141, 0.3735, 0.0392], ["As", 0.3918, 0.1451, 0.0418], ["P", 0.1296, 0.8779, 0.0519], ["As", 0.3744, 0.618, 0.046], ["P", 0.6339, 0.3857, 0.0385], ["As", 0.8667, 0.1234, 0.0427], ["P", 0.6106, 0.8723, 0.0425], ["As", 0.8728, 0.628, 0.0373], ["In", 0.993, 0.2424, 0.9951], ["In", 0.2442, 0.017, 0.0134], ["In", 0.0252, 0.752, 0.0045], ["In", 0.2384, 0.5094, 0.9999], ["In", 0.5379, 0.2458, 0.9935], ["In", 0.7247, 0.0029, 0.0018], ["In", 0.4984, 0.7345, 0.9992], ["In", 0.7457, 0.5067, 0.9857], ["O", 0.0944, 0.0836, 0.9899], ["Sc", 0.6194, 0.4289, 0.8781], ["Al", 0.5011, 0.6232, 0.7371], ["O", 0.6714, 0.3093, 0.543], ["Al", 0.6848, 0.426, 0.7114], ["O", 0.8085, 0.9716, 0.9496], ["O", 0.1942, 0.0891, 0.8345], ["Al", 0.4128, 0.171, 0.581], ["Sc", 0.8561, 0.3741, 0.6574], ["O", 0.2741, 0.703, 0.6534], ["O", 0.8977, 0.9595, 0.5326], ["Sc", 0.273, 0.9577, 0.5859], ["Sc", 0.1294, 0.8047, 0.6595], ["Sc", 0.5418, 0.9313, 0.557], ["O", 0.213, 0.17, 0.4979], ["O", 0.6209, 0.9001, 0.6102], ["O", 0.8963, 0.2122, 0.6674], ["O", 0.0116, 0.4247, 0.559], ["O", 0.4928, 0.8266, 0.8415], ["Al", 0.6328, 0.803, 0.8526], ["Sc", 0.8515, 0.602, 0.8768], ["O", 0.6466, 0.5578, 0.7363], ["Sc", 0.6474, 0.2984, 0.6079], ["O", 0.5912, 0.4536, 0.5983], ["O", 0.7609, 0.1387, 0.7347], ["O", 0.6697, 0.5255, 0.6666], ["Al", 0.7637, 0.17, 0.6848], ["Al", 0.2452, 0.7611, 0.9518], ["Sc", 0.1657, 0.8091, 0.7663], ["O", 0.6144, 0.0722, 0.5488], ["Sc", 0.1584, 0.6783, 0.854], ["O", 0.87, 0.3917, 0.9733], ["O", 0.6007, 0.2663, 0.8556], ["O", 0.0235, 0.0519, 0.4764], ["O", 0.1047, 0.534, 0.7337], ["Al", 0.2388, 0.9489, 0.8331], ["O", 0.695, 0.3036, 0.6696], ["Sc", 0.7931, 0.1334, 0.9276], ["O", 0.9488, 0.5028, 0.636], ["Sc", 0.9567, 0.8315, 0.8228], ["O", 0.1371, 0.0476, 0.9106], ["O", 0.21, 0.845, 0.7103], ["O", 0.3938, 0.8341, 0.5679], ["Sc", 0.4699, 0.3922, 0.7789], ["O", 0.7242, 0.6887, 0.8439], ["O", 0.365, 0.6985, 0.7414], ["Sc", 0.953, 0.5574, 0.5295], ["O", 0.0015, 0.8628, 0.9552], ["O", 0.7154, 0.5352, 0.9211], ["Al", 0.5445, 0.5411, 0.6374], ["Al", 0.9298, 0.0942, 0.5146], ["O", 0.5511, 0.6676, 0.5399], ["O", 0.8776, 0.1363, 0.8653], ["O", 0.7975, 0.498, 0.543], ["O", 0.1922, 0.832, 0.4811], ["Sc", 0.9522, 0.1731, 0.6136], ["O", 0.2671, 0.1534, 0.5801], ["O", 0.7818, 0.8716, 0.7364], ["Sc", 0.36, 0.7901, 0.6939], ["Al", 0.2278, 0.5254, 0.5585], ["Sc", 0.006, 0.8882, 0.5855], ["O", 0.8485, 0.6545, 0.7091], ["Al", 0.6789, 0.6788, 0.9297], ["O", 0.4214, 0.4977, 0.7387], ["Sc", 0.2534, 0.5427, 0.7582], ["O", 0.3949, 0.0665, 0.9372], ["O", 0.8842, 0.9865, 0.8066], ["O", 0.4768, 0.8979, 0.6663], ["O", 0.3538, 0.6636, 0.85], ["Sc", 0.9405, 0.5323, 0.739], ["O", 0.2688, 0.3911, 0.5409], ["O", 0.5271, 0.6821, 0.6179], ["O", 0.8263, 0.5273, 0.7808], ["O", 0.9473, 0.2179, 0.9366], ["O", 0.8248, 0.2917, 0.5997], ["O", 0.2241, 0.9143, 0.9594], ["O", 0.8976, 0.9086, 0.8788], ["Sc", 0.7495, 0.9846, 0.7739], ["O", 0.3666, 0.3637, 0.4634], ["Sc", 0.3504, 0.4949, 0.8537], ["Al", 0.0689, 0.4188, 0.8595], ["Sc", 0.6713, 0.58, 0.8013], ["O", 0.7661, 0.2989, 0.9019], ["O", 0.4539, 0.2374, 0.5357], ["Al", 0.0536, 0.434, 0.6087], ["Al", 0.4465, 0.7003, 0.5742], ["O", 0.0496, 0.7309, 0.6136], ["O", 0.3013, 0.8908, 0.7915], ["Sc", 0.7872, 0.9148, 0.6324], ["O", 0.4334, 0.0269, 0.5904], ["Al", 0.5956, 0.7433, 0.4994], ["O", 0.1223, 0.2803, 0.8628], ["Al", 0.8776, 0.8589, 0.9258], ["Al", 0.8884, 0.3554, 0.9239], ["O", 0.1097, 0.6457, 0.4518], ["O", 0.8722, 0.8616, 0.4546], ["O", 0.1695, 0.6721, 0.9835], ["Sc", 0.4095, 0.7732, 0.8894], ["Al", 0.576, 0.7915, 0.6494], ["O", 0.8367, 0.2027, 0.4976], ["Al", 0.7464, 0.2217, 0.8563], ["O", 0.1579, 0.9269, 0.6234], ["Sc", 0.0573, 0.1367, 0.8669], ["Sc", 0.6319, 0.4976, 0.5447], ["O", 0.545, 0.4755, 0.8236], ["O", 0.411, 0.5053, 0.65], ["O", 0.431, 0.1213, 0.8588], ["O", 0.1411, 0.6057, 0.5296], ["Al", 0.2818, 0.001, 0.9167], ["O", 0.9808, 0.6844, 0.8532], ["O", 0.9945, 0.419, 0.8162], ["O", 0.6542, 0.1331, 0.9675], ["Al", 0.5242, 0.1731, 0.824], ["Sc", 0.9098, 0.6905, 0.6384], ["O", 0.5059, 0.4559, 0.5081], ["Al", 0.8972, 0.7929, 0.7237], ["O", 0.3109, 0.4319, 0.8013], ["O", 0.1827, 0.5036, 0.6085], ["O", 0.6269, 0.3376, 0.7489], ["Al", 0.3928, 0.3602, 0.5139], ["O", 0.735, 0.7785, 0.5051], ["Sc", 0.2943, 0.2329, 0.8382], ["Sc", 0.1698, 0.0033, 0.4963], ["Al", 0.6983, 0.6519, 0.6963], ["Al", 0.8669, 0.8385, 0.5063], ["Sc", 0.854, 0.332, 0.5421], ["Al", 0.8078, 0.0016, 0.8534], ["O", 0.6021, 0.6519, 0.4588], ["O", 0.8363, 0.4196, 0.712], ["O", 0.3397, 0.3353, 0.88], ["Sc", 0.5184, 0.1344, 0.9073], ["Sc", 0.1543, 0.2512, 0.5561], ["O", 0.703, 0.9156, 0.8314], ["O", 0.0781, 0.2884, 0.6126], ["O", 0.9729, 0.7373, 0.516], ["O", 0.1782, 0.5155, 0.8639], ["Al", 0.4012, 0.3826, 0.9238], ["O", 0.9621, 0.8146, 0.6776], ["O", 0.7902, 0.2826, 0.8089], ["O", 0.9407, 0.4617, 0.4845], ["O", 0.6046, 0.1517, 0.4723], ["O", 0.8579, 0.8032, 0.5981], ["O", 0.4221, 0.2386, 0.7962], ["O", 0.6389, 0.1233, 0.7973], ["O", 0.1172, 0.8606, 0.828], ["O", 0.3922, 0.7605, 0.9531], ["O", 0.2203, 0.7344, 0.9042], ["Sc", 0.3994, 0.7513, 0.801], ["O", 0.8195, 0.7258, 0.9242], ["Al", 0.7061, 0.2298, 0.7697], ["O", 0.2109, 0.6711, 0.794], ["O", 0.342, 0.6004, 0.578], ["O", 0.722, 0.7648, 0.6602], ["Al", 0.0865, 0.9828, 0.9528], ["O", 0.9229, 0.0086, 0.6151], ["O", 0.702, 0.0641, 0.6563], ["Al", 0.5967, 0.1933, 0.5231], ["O", 0.5926, 0.7673, 0.903], ["O", 0.3235, 0.4112, 0.9644], ["O", 0.5462, 0.7025, 0.6944], ["O", 0.545, 0.683, 0.7825], ["Al", 0.3012, 0.5754, 0.6298], ["O", 0.6921, 0.0865, 0.8831], ["O", 0.9601, 0.4512, 0.895], ["O", 0.9909, 0.7865, 0.7639], ["O", 0.3116, 0.9181, 0.8769], ["Sc", 0.5442, 0.0329, 0.6382], ["Al", 0.8535, 0.4173, 0.8132], ["O", 0.5302, 0.8798, 0.4961], ["O", 0.6408, 0.6584, 0.9789], ["O", 0.1443, 0.9536, 0.5481], ["O", 0.4738, 0.4921, 0.9003], ["O", 0.7626, 0.4761, 0.8484], ["O", 0.5138, 0.2043, 0.6171], ["Al", 0.1105, 0.7158, 0.4981], ["O", 0.5069, 0.2852, 0.9362], ["O", 0.9923, 0.1807, 0.5506]]}, "definitions": "The barrier for holes is the channel's valence edge less the insulator's, and that for electrons is the insulator's conduction edge less the channel's. By our own rule, the glass's valence edge passes over one filled level for every 20 anions, which in oxides usually puts it 0.2 to 0.7 eV under the highest, and with nitrogen can put it further. Its conduction edge passes over up to as many empty levels that are spread over fewer than ten atoms.", "run_times": ["r²SCAN and HSE06 on the channel's crystal in our DFT code (8 atoms): 118 s on 16 vCPUs (AMD EPYC).", "melt, quench and vibrations of the glass with PET-MAD, 6 runs (115 atoms): 2,733 to 3,621 s each on 4 vCPUs (AMD EPYC).", "r²SCAN relaxation of the glass in our DFT code, 6 runs (115 atoms): 91 to 997 s each on 16 vCPUs (AMD EPYC, Intel Xeon).", "levels of the glass in our DFT code, once with HSE06 and twice with dielectric-dependent PBE0, 6 runs (115 atoms): 231 to 349 s each on 16 vCPUs (AMD EPYC, Intel Xeon).", "melt and quench of the insulator on the channel with PET-MAD, 10 runs (265 atoms): 601 to 2,097 s each on 16 vCPUs (AMD EPYC, Intel Xeon).", "r²SCAN relaxation of the stack in our DFT code, 10 runs (265 atoms): 243 to 558 s each on 16 vCPUs (AMD EPYC, Intel Xeon)."]}